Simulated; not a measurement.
{"material": "Pd₂Al with In on 4 of 8 Al sites", "family": "alloyed compounds of solder joints and wire bonds", "design": {"compound": "Pd2Al", "pad_additive": "none", "pad_percent": 50, "solder_additive": "In", "solder_percent": 50}, "formula": "Pd4AlIn", "started_from": "a structure of the plain compound from a list of calculated crystals, which a learned potential may have relaxed", "space_group_of_that_start": "Pnma", "method": "r²SCAN, at 0 K, with the cell and atoms relaxed and without spin–orbit coupling", "check_against_measurements": {"summary": "For plain compounds the change of volume passed its check against diffraction, where differences between two missed by 1.6 percentage points (root mean square, 106 crystals), or 2.1 for those of Fe and Co (19). So did an additive's effect on it in alloys without Fe or Co, missing by 0.8 in 10 series. The heat was compared with calorimetry on 52 crystals, and on 11 additions, whose effects it missed by 3.7 kJ for each mole of atoms, against a bar of 2.5, and the energy above rivals is unchecked.", "properties": {"change of volume": {"bar": "missed, with an error in an additive's effect of 1.01 percentage points in alloys with Fe or Co, the only ones that missed, against a bar of 1 and 1.7 for predicting no change", "least_change_taken_as_resolved": "2.2 percentage points"}, "heat of reaction": {"bar": "missed, with an error in a change of 11 kJ for each mole of atoms, against a bar of 8 and 27 for predicting no change", "least_change_taken_as_resolved": "11.1 kJ/mol of atoms"}}}, "warnings": "The compound is in the lowest of the ordered structures that were tried, which isn't always the one that is known, and it may form only when hot or under pressure. Most measured compounds of Cu, Ni, Fe and Co give out more heat than is calculated, so a positive heat needn't mean that one doesn't form. The rivals are the elements and a list of binary compounds, calculated in the same way, with no solid solutions or ternary compounds. Phonons aren't tested.", "volume_change_on_forming_from_the_solid_elements_percent": -8.83, "heat_of_formation_kJ_per_mole_of_atoms": -66.85, "energy_above_its_rivals_kJ_per_mole_of_atoms": 1.37, "rivals_lowest_mixture_by_shares_of_the_atoms": {"Pd2Al": 0.5, "Pd2In": 0.5}, "largest_move_of_an_atom_on_relaxing_angstrom": 0.26, "largest_strain_of_the_cells_shape_percent": 3.8, "passes_the_test_of_stability": true, "test_of_stability": "On relaxing, no atom moves by over 0.6 Å and the cell's shape strains by at most 12%. The crystal also lies at most 5 kJ for each mole of atoms above its rivals, or, if the compound without additives already lies above its own rivals, at most 5 kJ more than that.", "volume_cubic_angstrom_per_atom": 15.481, "density_g_per_cm3": 10.145, "structure_before_relaxing": {"cell_angstrom": [[5.5651, 0.0, 0.0], [0.0, 4.1769, 0.0], [0.0, 0.0, 8.0071]], "symbols": ["Al", "Al", "In", "In", "Pd", "Pd", "Pd", "Pd", "Pd", "Pd", "Pd", "Pd"], "fractional_positions": [[0.30032, 0.25, 0.3923], [0.69968, 0.75, 0.6077], [0.80032, 0.25, 0.1077], [0.19968, 0.75, 0.8923], [0.95972, 0.25, 0.78999], [0.04028, 0.75, 0.21001], [0.45972, 0.25, 0.71001], [0.54028, 0.75, 0.28999], [0.83353, 0.25, 0.43451], [0.16647, 0.75, 0.56549], [0.33353, 0.25, 0.06549], [0.66647, 0.75, 0.93451]]}, "structure_after_relaxing": {"cell_angstrom": [[5.5876, 0.0, 0.1597], [0.0, 4.1008, 0.0], [0.2298, 0.0, 8.1138]], "symbols": ["Al", "Al", "In", "In", "Pd", "Pd", "Pd", "Pd", "Pd", "Pd", "Pd", "Pd"], "fractional_positions": [[0.30446, 0.25, 0.39765], [0.69554, 0.75, 0.60235], [0.81793, 0.25, 0.10312], [0.18207, 0.75, 0.89688], [0.93553, 0.25, 0.76389], [0.06447, 0.75, 0.23611], [0.44757, 0.25, 0.7019], [0.55243, 0.75, 0.2981], [0.83617, 0.25, 0.43688], [0.16383, 0.75, 0.56312], [0.34445, 0.25, 0.08134], [0.65555, 0.75, 0.91866]]}, "additives_sites": "One ordered arrangement, the lowest that the learned potential PET-MAD found on relaxing candidates. It also gave the starting volume.", "unused_percentage": "Where the design's additive is \"none\", nothing is added, and the percentage beside it has no effect.", "run_times": ["search of arrangements with the learned potential PET-MAD (24 atoms): 84 s on 16 vCPUs (AMD EPYC).", "r²SCAN relaxation of the cell, 2 runs (12 atoms): 56 to 232 s each on 16 vCPUs (AMD EPYC, Intel Xeon).", "r²SCAN bands in the DFT code (12 atoms): 52 s on 16 vCPUs (Intel Xeon)."]}